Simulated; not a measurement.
{"series": "Ions by the loss of iPr-amd from M(OH)(iPr-amd), in the gas", "what_changes": "the central atom, M", "about": "These values are gathered from the members' own records, and the series may have further members that aren't given here. A pair of members is compared in the methods that have both. The methods disagree on it if two put it in opposite orders, each by more than any stated margin, and it's otherwise too close to tell if one is within that margin. Signs are counted likewise. A percentage is null where the mean size is within the margin. Agreement between methods doesn't show that they're right.", "quantities": [{"quantity": "the threshold at 0 K of dissociative attachment, with the electron on what is lost, in eV", "methods_and_checks": ["A threshold is the least energy that an electron has to bring for the parts at rest, with no barrier or resonance calculated, and a negative one means that the step gives out energy. Single points in PySCF, in a triple-zeta basis with diffuse functions (quadruple zeta for CCSD(T)), on ωB97X-D3(BJ) structures, with a shared spin–orbit shift and, unless the value is vertical, zero-point energy. A member may never have been made. Each ion has the lowest form that any start reached. Other isomers weren't searched for, and may lie lower. Thresholds of attachment aren't checked against measurements."], "members": [{"member": "e⁻ + Ni(OH)(iPr-amd) → Ni(OH) + iPr-amd⁻", "note": "In the reference determinant of B2GP-PLYP-D3(BJ), Ni(OH) is a mixture of spins (⟨S²⟩ is 1.60, against 0.75 for a pure doublet), which makes B2GP-PLYP-D3(BJ) less sure. In B2GP-PLYP-D3(BJ), Ni(OH) slid away from the electronic state that it started in.", "ωB97M-V": 1.83, "PBE0-D3(BJ)": 1.98, "r²SCAN-D4": 2.09, "B2GP-PLYP-D3(BJ)": 2.32}, {"member": "e⁻ + Cu(OH)(iPr-amd) → Cu(OH) + iPr-amd⁻", "ωB97M-V": 0.87, "PBE0-D3(BJ)": 1.11, "r²SCAN-D4": 1.29, "B2GP-PLYP-D3(BJ)": 0.37}, {"member": "e⁻ + Zn(OH)(iPr-amd) → Zn(OH) + iPr-amd⁻", "ωB97M-V": 1.84, "PBE0-D3(BJ)": 1.83, "r²SCAN-D4": 1.74, "B2GP-PLYP-D3(BJ)": 1.88}, {"member": "e⁻ + Ge(OH)(iPr-amd) → Ge(OH) + iPr-amd⁻", "ωB97M-V": 1.81, "PBE0-D3(BJ)": 1.9, "r²SCAN-D4": 1.81, "B2GP-PLYP-D3(BJ)": 1.94}, {"member": "e⁻ + Sn(OH)(iPr-amd) → Sn(OH) + iPr-amd⁻", "ωB97M-V": 1.68, "PBE0-D3(BJ)": 1.72, "r²SCAN-D4": 1.66, "B2GP-PLYP-D3(BJ)": 1.79}], "agreement": {"margin": 0.05, "all methods": {"on_each_member's_sign": {"agree": 5, "disagree": 0}, "on_each_pair's_order": {"agree": 7, "disagree": 0, "too_close_to_tell": 3}}, "PBE0-D3(BJ) against ωB97M-V": {"on_each_member's_sign": {"agree": 5, "disagree": 0}, "on_each_pair's_order": {"agree": 7, "disagree": 0, "too_close_to_tell": 3}, "mean_difference": 0.102, "mean_absolute_difference_as_percent_of_the_mean_size": 6.6, "mean_absolute_difference_in_changes_between_members_as_percent_of_their_mean_size": 29.2}, "r²SCAN-D4 against ωB97M-V": {"on_each_member's_sign": {"agree": 5, "disagree": 0}, "on_each_pair's_order": {"agree": 7, "disagree": 0, "too_close_to_tell": 3}, "mean_difference": 0.112, "mean_absolute_difference_as_percent_of_the_mean_size": 10.0, "mean_absolute_difference_in_changes_between_members_as_percent_of_their_mean_size": 63.2}, "B2GP-PLYP-D3(BJ) against ωB97M-V": {"on_each_member's_sign": {"agree": 5, "disagree": 0}, "on_each_pair's_order": {"agree": 7, "disagree": 0, "too_close_to_tell": 3}, "mean_difference": 0.054, "mean_absolute_difference_as_percent_of_the_mean_size": 15.8, "mean_absolute_difference_in_changes_between_members_as_percent_of_their_mean_size": 99.0}}}, {"quantity": "the threshold at 0 K of dissociative ionisation, in eV", "methods_and_checks": ["A threshold is the least energy that an electron has to bring for the parts at rest, with no barrier or resonance calculated, and a negative one means that the step gives out energy. Single points in PySCF, in a triple-zeta basis with diffuse functions (quadruple zeta for CCSD(T)), on ωB97X-D3(BJ) structures, with a shared spin–orbit shift and, unless the value is vertical, zero-point energy. A member may never have been made. Each ion has the lowest form that any start reached. Other isomers weren't searched for, and may lie lower. The check that follows covers only the members that are marked as within it. On 16 measured thresholds of dissociative ionisation (of halomethanes, three hydrides and three carbonyls), ωB97M-V is off by a mean of 0.25 eV (2.1%), which passes the limit of 3% that was set beforehand, as do its trends."], "members": [{"member": "e⁻ + Ni(OH)(iPr-amd) → Ni(OH)⁺ + iPr-amd + 2 e⁻", "ωB97M-V": 12.08, "PBE0-D3(BJ)": 12.07, "r²SCAN-D4": 12.19, "B2GP-PLYP-D3(BJ)": 12.37}, {"member": "e⁻ + Cu(OH)(iPr-amd) → Cu(OH)⁺ + iPr-amd + 2 e⁻", "ωB97M-V": 11.98, "PBE0-D3(BJ)": 12.03, "r²SCAN-D4": 12.21, "B2GP-PLYP-D3(BJ)": 11.8}, {"member": "e⁻ + Zn(OH)(iPr-amd) → Zn(OH)⁺ + iPr-amd + 2 e⁻", "ωB97M-V": 12.37, "PBE0-D3(BJ)": 12.33, "r²SCAN-D4": 12.39, "B2GP-PLYP-D3(BJ)": 12.52}, {"member": "e⁻ + Ge(OH)(iPr-amd) → Ge(OH)⁺ + iPr-amd + 2 e⁻", "ωB97M-V": 10.48, "PBE0-D3(BJ)": 10.6, "r²SCAN-D4": 10.58, "B2GP-PLYP-D3(BJ)": 10.74}, {"member": "e⁻ + Sn(OH)(iPr-amd) → Sn(OH)⁺ + iPr-amd + 2 e⁻", "ωB97M-V": 10.26, "PBE0-D3(BJ)": 10.25, "r²SCAN-D4": 10.24, "B2GP-PLYP-D3(BJ)": 10.44}], "agreement": {"margin": 0.05, "all methods": {"on_each_member's_sign": {"agree": 5, "disagree": 0}, "on_each_pair's_order": {"agree": 9, "disagree": 0, "too_close_to_tell": 1}}, "PBE0-D3(BJ) against ωB97M-V": {"on_each_member's_sign": {"agree": 5, "disagree": 0}, "on_each_pair's_order": {"agree": 9, "disagree": 0, "too_close_to_tell": 1}, "mean_difference": 0.022, "mean_absolute_difference_as_percent_of_the_mean_size": 0.4, "mean_absolute_difference_in_changes_between_members_as_percent_of_their_mean_size": 6.5}, "r²SCAN-D4 against ωB97M-V": {"on_each_member's_sign": {"agree": 5, "disagree": 0}, "on_each_pair's_order": {"agree": 9, "disagree": 0, "too_close_to_tell": 1}, "mean_difference": 0.088, "mean_absolute_difference_as_percent_of_the_mean_size": 0.8, "mean_absolute_difference_in_changes_between_members_as_percent_of_their_mean_size": 10.1}, "B2GP-PLYP-D3(BJ) against ωB97M-V": {"on_each_member's_sign": {"agree": 5, "disagree": 0}, "on_each_pair's_order": {"agree": 10, "disagree": 0}, "mean_difference": 0.14, "mean_absolute_difference_as_percent_of_the_mean_size": 1.9, "mean_absolute_difference_in_changes_between_members_as_percent_of_their_mean_size": 18.0}}}, {"quantity": "the threshold at 0 K of dissociative attachment, with the electron on what remains, in eV", "methods_and_checks": ["A threshold is the least energy that an electron has to bring for the parts at rest, with no barrier or resonance calculated, and a negative one means that the step gives out energy. Single points in PySCF, in a triple-zeta basis with diffuse functions (quadruple zeta for CCSD(T)), on ωB97X-D3(BJ) structures, with a shared spin–orbit shift and, unless the value is vertical, zero-point energy. A member may never have been made. Each ion has the lowest form that any start reached. Other isomers weren't searched for, and may lie lower. Thresholds of attachment aren't checked against measurements."], "members": [{"member": "e⁻ + Ni(OH)(iPr-amd) → Ni(OH)⁻ + iPr-amd", "note": "The methods disagree on the spin of Ni(OH)⁻: the singlet is lower in B2GP-PLYP-D3(BJ), by up to 0.42 eV. The relaxed Ni(OH)⁻ is taken as the triplet in every method.", "ωB97M-V": 2.75, "PBE0-D3(BJ)": 2.67, "r²SCAN-D4": 2.71, "B2GP-PLYP-D3(BJ)": 3.14}, {"member": "e⁻ + Cu(OH)(iPr-amd) → Cu(OH)⁻ + iPr-amd", "ωB97M-V": 1.87, "PBE0-D3(BJ)": 1.88, "r²SCAN-D4": 1.91, "B2GP-PLYP-D3(BJ)": 1.42}, {"member": "e⁻ + Zn(OH)(iPr-amd) → Zn(OH)⁻ + iPr-amd", "ωB97M-V": 2.17, "PBE0-D3(BJ)": 2.13, "r²SCAN-D4": 2.07, "B2GP-PLYP-D3(BJ)": 2.36}, {"member": "e⁻ + Ge(OH)(iPr-amd) → Ge(OH)⁻ + iPr-amd", "ωB97M-V": 3.18, "PBE0-D3(BJ)": 3.01, "r²SCAN-D4": 2.86, "B2GP-PLYP-D3(BJ)": 3.38}, {"member": "e⁻ + Sn(OH)(iPr-amd) → Sn(OH)⁻ + iPr-amd", "ωB97M-V": 2.78, "PBE0-D3(BJ)": 2.6, "r²SCAN-D4": 2.48, "B2GP-PLYP-D3(BJ)": 2.99}], "agreement": {"margin": 0.05, "all methods": {"on_each_member's_sign": {"agree": 5, "disagree": 0}, "on_each_pair's_order": {"agree": 9, "disagree": 0, "too_close_to_tell": 1}}, "PBE0-D3(BJ) against ωB97M-V": {"on_each_member's_sign": {"agree": 5, "disagree": 0}, "on_each_pair's_order": {"agree": 9, "disagree": 0, "too_close_to_tell": 1}, "mean_difference": -0.092, "mean_absolute_difference_as_percent_of_the_mean_size": 3.8, "mean_absolute_difference_in_changes_between_members_as_percent_of_their_mean_size": 15.8}, "r²SCAN-D4 against ωB97M-V": {"on_each_member's_sign": {"agree": 5, "disagree": 0}, "on_each_pair's_order": {"agree": 9, "disagree": 0, "too_close_to_tell": 1}, "mean_difference": -0.144, "mean_absolute_difference_as_percent_of_the_mean_size": 6.3, "mean_absolute_difference_in_changes_between_members_as_percent_of_their_mean_size": 30.3}, "B2GP-PLYP-D3(BJ) against ωB97M-V": {"on_each_member's_sign": {"agree": 5, "disagree": 0}, "on_each_pair's_order": {"agree": 9, "disagree": 0, "too_close_to_tell": 1}, "mean_difference": 0.108, "mean_absolute_difference_as_percent_of_the_mean_size": 11.3, "mean_absolute_difference_in_changes_between_members_as_percent_of_their_mean_size": 52.6}}}]}